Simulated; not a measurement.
{"formula": "Sr11Sb10", "space_group": "I4/mmm", "property": "relaxed structure and formation energy", "method": {"name": "r²SCAN+rVV10", "program": "dft", "known_error": "On compounds with a large volume per atom in our tests, it missed measured formation enthalpies by 0.06 eV per atom and volumes by 1.7% on average. Its competing phases and elements may have used any of our builds. Put on one zero, their energies agreed within 0.13 meV per atom in nine of ten, but about one magnetic run in fifty ended in another state."}, "notes": ["A learned potential took the relaxation's first steps, and DFT finished it. No distortion of lower symmetry was looked for, except any that an order of spins or orbitals brings, so the crystal may be unstable against one.", "The values with spin–orbit coupling rest on a further run, with no atom moved and the spins started along c. All the others leave it out.", "The hull is built from a list of measured and predicted phases of these elements, in the same method. Most of those were relaxed by a learned potential and then loosely by DFT, which in a few left the potential's cell as it was.", "The states at the Fermi level are averaged over about 0.1 eV.", "A label such as Sr1 counts that element's sites, in the structure's order.", "The formation energy is relative to fcc Sr (ferromagnetic in r²SCAN+rVV10, unlike the real metal; the moments lower that metal by about 8 meV per Sr atom) and rhombohedral Sb.", "A real form can lie above another if it is made at high pressure or temperature. DFT can also misrank two forms, as r²SCAN puts rutile above anatase, and hcp Co above bcc."], "caution": "Some of these results are doubtful; see the notes after them.", "structure": {"cell": {"a": 12.534, "c": 18.165}, "sites": [["Sr", "4e", 0, 0, 0.3379], ["Sr", "8h", 0.1681, 0.1681, 0], ["Sr", "16n", 0, 0.2518, 0.1886], ["Sr", "16n", 0, 0.3354, 0.3961], ["Sb", "4d", 0, 0.5, 0.25], ["Sb", "4e", 0, 0, 0.1248], ["Sb", "8h", 0.3818, 0.3818, 0], ["Sb", "8i", 0.3512, 0, 0], ["Sb", "16m", 0.2092, 0.2092, 0.3205]], "relaxed_in": "r²SCAN+rVV10", "before_relaxation": {"source": "a measured one from the Crystallography Open Database", "space_group": "I4/mmm", "cell": {"a": 12.454, "c": 18.066}, "sites": [["Sr", "4e", 0, 0, 0.3456], ["Sr", "8h", 0.1706, 0.1706, 0], ["Sr", "16n", 0, 0.2517, 0.188], ["Sr", "16n", 0, 0.3353, 0.3961], ["Sb", "4d", 0, 0.5, 0.25], ["Sb", "4e", 0, 0, 0.1232], ["Sb", "8h", 0.3808, 0.3808, 0], ["Sb", "8i", 0.3504, 0, 0], ["Sb", "16m", 0.209, 0.209, 0.3208]]}}, "values": {"formation_energy_eV_per_atom": -1.187, "energy_above_hull_meV_per_atom": 14, "cohesive_energy_eV_per_atom": 3.54, "band_gap_eV": 0.0, "states_at_fermi_level_per_eV_per_atom": 0.31, "unenhanced_sommerfeld_coefficient_mJ_per_K2_per_mol_of_atoms": 0.72, "density_g_per_cm3": 5.08, "volume_Å3_per_atom": 33.97, "magnetic_order": "ferromagnetic", "kind_of_order_is_decided_in_this_method": false, "net_moment_μB_per_formula_unit": 0.84, "formation_energy_with_spin_orbit_eV_per_atom": -1.188, "band_gap_with_spin_orbit_eV": 0.0, "states_at_fermi_level_with_spin_orbit_per_eV_per_atom": 0.3, "dimensions_of_bonding": 3, "is_polar": false, "nearest_neighbours_Å": {"Sb–Sb": 2.94, "Sr–Sb": 3.12}, "neighbours": {"Sr1": "9 Sb (4 at 3.61, 4 at 3.72 and 1 at 3.87 Å) and 4 Sr at 4.16 Å", "Sr2": "7 Sb (2 at 3.12 and 5 at 3.74 to 3.92 Å, the nearest two 175° apart) and 6 Sr (4 at 4.16 and 2 at 4.21 Å)", "Sr3": "7 Sb at 3.30 to 3.68 Å and 6 Sr (1 at 3.91, 2 at 4.04 and 3 at 4.16 Å)", "Sr4": "7 Sb (5 at 3.36 and 2 at 3.63 Å) and 5 Sr at 3.77 to 4.13 Å", "Sb1": "8 Sr (4 at 3.30 and 4 at 3.36 Å) [triangular dodecahedron]", "Sb2": "9 Sr (4 at 3.36, 4 at 3.74 and 1 at 3.87 Å)", "Sb3": "2 Sb at 2.96 Å (90° apart) and 7 Sr (2 at 3.61, 4 at 3.63 and 1 at 3.79 Å) [2 more Sb at 3.64 Å]", "Sb4": "8 Sr (2 at 3.12, 4 at 3.36 and 2 at 3.65 Å)", "Sb5": "1 Sb at 2.94 Å and 8 Sr at 3.36 to 3.92 Å [1 more Sb at 3.64 Å]"}, "lowest_mixture_of_other_formulas": [{"formula": "SrSb", "space_group": "P-62m", "share_of_atoms": 0.571, "formation_energy_eV_per_atom": -1.161, "structure_is_by_analogy": true}, {"formula": "Sr5Sb4", "space_group": "Cmce", "share_of_atoms": 0.429, "formation_energy_eV_per_atom": -1.254, "structure_is_by_analogy": true}], "energy_above_that_mixture_meV_per_atom": 14}, "measured": ["Measured at 130 K: a = 12.454 Å and c = 18.066 Å (Rehr and Kauzlarich, Acta Crystallographica C, 1994; COD 2010259). The relaxed volume is 1.8% larger. In the measured cell, the relaxed fractional coordinates put every atom within 0.14 Å of its measured place.", "Measured: volume 33.36 Å³/atom (130 K, diffraction)."], "notes_on_the_results": {"notes": ["Another structure of this formula, one built by analogy with a form of Ba₁₁Sb₁₀, in space group Immm, lies 13 meV per atom below the crystal. That structure has a formation energy of −1.200 eV per atom and 34.0 Å³ per atom, and is listed with 42 atoms in its primitive cell. On its own mesh of k-points, that structure's gap is zero in r²SCAN+rVV10 (a full calculation may find another magnetic order, and a gap that differs by about 1 eV).", "The relaxed crystal is itself among the listed phases, one from the Materials Project, and the Materials Project or the COD lists a sample in its space group.", "The magnetic order is undecided, since a rougher run with opposed spins, which are slight within the atomic spheres, ended near or below parallel spins and wasn't followed up. DFT often gives a metal weak moments that the real one lacks, so this one's may not be real."]}, "run_times": {"relaxation_and_ground_state": ["The learned potential PET-MAD, first guess at the structure, which DFT may not use (42 atoms): 13 s on 4 vCPUs (Intel Xeon).", "r²SCAN+rVV10 single point, 10 runs: from 11 s (42 atoms, 3×3×3 k-mesh, light settings) to 84 s (84 atoms, 16 k-points, spin-polarised, light settings) on 16 vCPUs (AMD EPYC), summing to 6.9 min.", "r²SCAN+rVV10 relaxation (42 atoms, 3×3×3 k-mesh, spin-polarised, 5 steps): 44 s on 16 vCPUs (AMD EPYC).", "r²SCAN+rVV10 single point with band energies (42 atoms, 75 k-points, bands at 29 k-points, spin-polarised): 2.4 min on 16 vCPUs (AMD EPYC).", "r²SCAN+rVV10 single point with density of states (42 atoms, 16 k-points, 128-point k-mesh for the density of states, spin-polarised): 58 s on 16 vCPUs (AMD EPYC).", "r²SCAN+rVV10+SOC single point with density of states (42 atoms, 16 k-points, 128-point k-mesh for the density of states): 3.9 min on 16 vCPUs (AMD EPYC).", "Together these used 4.0 vCPU-hours."]}}